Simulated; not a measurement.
{"fragment": "SiCl2N(CH3)2", "formula": "SiC2H6NCl2", "face": "CoSi₂(110)", "about": "Part of a network of reactions for the thermal atomic layer deposition of CoSi2 on itself. The slab was cut from the crystal at rev-vdW-DF2's lattice (a = 5.349 Å), and is 7.6 Å thick, with its lowest 60% of atoms held and Co and Si outermost. In rev-vdW-DF2 its surface energy is 16% above that of the lowest face that was tried, (111), at chemical potentials midway between those of the film's equilibria with its two neighbouring solids. In rev-vdW-DF2's tests of this slab with Cl, CO and an adatom, a finer k-mesh than the energies' moved an energy of adsorption by up to 0.03 eV (1.8%), a wider cell (where the site was the same) by 0.02 eV (1.3%), and more held layers by 0.03 eV (1.8%), where the percentages are of those energies' mean size.", "method": "Plane-wave PAW DFT. rev-vdW-DF2 made the structures and vibrations, from starts that learned potentials proposed, and r²SCAN+rVV10, optB88-vdW and RPBE are single points on those structures. optB88-vdW is close kin to rev-vdW-DF2, so their agreement shows little, and RPBE has no dispersion, so it binds large fragments too weakly. A star marks what is adsorbed. Each fragment is alone in its cell on a clean face, where a film that grows is crowded and rough. Energies are electronic, with no zero-point energy unless they say so. The slab is Co30Si60, with its lowest 54 atoms held, in a cell of 1.21 nm² by 25 Å, with a dipole correction. Its k-mesh is 2×2 shifted for structures and 3×3 shifted for energies, which are extrapolated from a Gaussian smearing of 0.2 eV. Each energy had a search for lower electronic states. rev-vdW-DF2's also tested for a magnet, and the other methods have spin only where it found one. Free molecules and solids were relaxed in rev-vdW-DF2 too, in cells and meshes of their own, and each method has one cutoff for them and the slab. Atoms count as bonded within 1.22 times the sum of their covalent radii plus 0.1 Å, and hollows of different stacking aren't told apart. Wavenumbers are with the slab held still, so by the reduced mass the stretch of a bond to one of its atoms is too low, by up to about half where that atom is much the lighter.", "search": "The learned potential PET-MAD relaxed 112 starts, which were made by docking it at random sites. It then tried 96 changes to the lowest. Another learned potential relaxed 144 more starts. DFT relaxed 5 of the proposed structures.", "known_errors": ["Against 9 binding energies of H, O and small molecules on Ru, Rh and Ir, derived from measurements, the mean absolute error was 0.33 eV (29% of the mean size) in rev-vdW-DF2, 0.49 (43%) in r²SCAN+rVV10, 0.33 (29%) in optB88-vdW and 0.29 (25%) in RPBE. In rev-vdW-DF2, all of them were too strong. RPBE's error is mostly that of NH₃ and two alkanes, which it binds too weakly or not at all. In rev-vdW-DF2, 7 differences between them of over 0.2 eV (0.61 on average) were 25% off, and 100% had the right sign. So rev-vdW-DF2 missed our pass mark (0.2 eV and 25%, with differences under 50% off and 85% right in sign). Trends between faces are barely tested. No measured case had a halogen, a precursor or a large ligand, or was on Mo or a compound.", "A random 75 early fragments were searched again, about three times as hard and from another seed. In rev-vdW-DF2 that found a state over 0.1 eV lower (3% of a mean formation energy) in 6 of them, by at most 0.8 eV. The larger ones among them had had about 50 to 65 starts on PET-MAD, where later ones have 112."], "first_starts_that_became_something_else_on_PET-MAD": {"SiClN(CH3)2* + Cl*": 17}, "formation_energy_eV": {"reaction": "2 CH4(g) + NH3(g) + SiH4(g) + 2 HCl(g) → SiCl2N(CH3)2* + 5.5 H2(g)", "rev-vdW-DF2": -1.7, "r²SCAN+rVV10": -1.73, "optB88-vdW": -1.8, "RPBE": 0.35, "range": "2.15 eV, 154% of their mean size (0.10 eV without RPBE)", "signs": "differ, but only by RPBE's"}, "in_rev-vdW-DF2": {"bonded": "N to 1 Si; Si to 1 Co and 1 Si", "bonds_to_the_slab_Å": {"N5–Si(s)": [2.05], "Si10–Co(s)": [2.19], "Si10–Si(s)": [2.78]}, "own_bonds_Å": {"C1–N5": 1.49, "N5–C6": 1.49, "N5–Si10": 1.92, "Si10–Cl11": 2.1, "Si10–Cl12": 2.1}, "bader_charge_e": -0.22, "bader_charges_e": {"C1": 0.28, "N5": -1.45, "C6": 0.27, "Si10": 1.98, "Cl11": -0.74, "Cl12": -0.74}, "work_function_eV": {"clean": 5.09, "with_it": 4.79}, "d_band_centre_of_the_bonded_atoms_when_clean_eV": -1.17, "largest_move_of_a_slab_atom_Å": 0.25, "wavenumbers_cm-1": "26 61 67 100 126 158 191 201 228 250 283 294 344 368 441 494 506 523 869 998 1069 1094 1138 1199 1382 1410 1413 1423 1436 1444 2921 2927 2994 3005 3007 3024", "poses_and_their_eV_above_it_on_the_structures_mesh": [["N to 1 Si; Si to 1 Co and 1 Si", 0.0], ["Si to 1 Co", 0.24], ["N to 1 Co; Si to 1 Co and 2 Si", 0.26], ["N to 1 Co; Si to 1 Co and 1 Si", 0.31], ["Si to 1 Co and 1 Si; Cl to 1 Co", 0.32]], "structure_Å": "C1 0.00 0.00 2.85; H2 0.44 0.99 2.65; H3 0.00 -0.19 3.94; H4 -1.04 -0.01 2.49; N5 0.80 -1.04 2.15; C6 2.19 -0.97 2.66; H7 2.59 0.05 2.48; H8 2.20 -1.17 3.75; H9 2.83 -1.70 2.16; Si10 0.11 -2.83 2.15; Cl11 -1.59 -2.70 3.38; Cl12 1.42 -3.91 3.40; Si(s) 0.51 -0.98 0.12; Co(s) -0.04 -3.23 0.01"}, "run_times": ["a search for a fragment's poses with the learned potential PET-MAD (102 atoms): 1,175 s on 16 vCPUs (Intel Xeon).", "relaxations with a learned potential, and not DFT (102 atoms): 23 s on one shared H100.", "rev-vdW-DF2 relaxation of a slab, 6 runs (90 to 102 atoms): 25 to 358 s each on 16 vCPUs (AMD EPYC, Intel Xeon).", "rev-vdW-DF2 single point on a slab, with a search for lower electronic states, 3 runs (90 to 102 atoms): 59 to 470 s each on 16 vCPUs (AMD EPYC, Intel Xeon).", "r²SCAN+rVV10 single point on a slab, with a search for lower electronic states, 2 runs (90 to 102 atoms): 132 to 356 s each on 16 vCPUs (AMD EPYC, Intel Xeon).", "optB88-vdW single point on a slab, with a search for lower electronic states, 2 runs (90 to 102 atoms): 70 to 154 s each on 16 vCPUs (AMD EPYC, Intel Xeon).", "RPBE single point on a slab, with a search for lower electronic states, 2 runs (90 to 102 atoms): 38 to 72 s each on 16 vCPUs (AMD EPYC, Intel Xeon).", "rev-vdW-DF2 force constants of an adsorbate by finite differences in the DFT code, 2 runs (102 atoms): 756 to 912 s each on 16 vCPUs (AMD EPYC, Intel Xeon)."]}